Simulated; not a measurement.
{"formula": "CuAlSeS", "space_group": "I2_12_12_1", "property": "infrared spectrum", "method": {"name": "r²SCAN, from the harmonic vibrations at Γ and the Born charges", "program": "dft", "known_error": "In our tests of r²SCAN on 200 measured infrared and Raman lines of 41 crystals, half of the frequencies were within 1.6% and nine in ten within 7%, soft ones worst, but no intensity was compared with a measurement."}, "notes": ["By symmetry, the optical modes are 4A, seen in Raman spectra alone; and 5B1 + 6B2 + 6B3, seen in both Raman and infrared spectra.", "The lines are at their harmonic, transverse frequencies. Stability away from Γ wasn't calculated. Only some are described one by one, mostly the strongest. Intensities are areas, averaged over directions and for a mole of the formula as it's written. A relative one has the largest as 100. Brackets give the direction of the field that is absorbed. Only the main shares of the kinetic energy are given. A line with no motion named may still stretch bonds.", "The remaining notes are on the crystal's structure and ground state.", "r²SCAN puts Cu's and Ag's filled d levels too high, so such a compound's gap is typically 0.6 to 1.1 eV too narrow, and can close."], "caution": "Some of these results are doubtful; see the notes after them.", "structure": {"cell": {"a": 5.446, "b": 5.435, "c": 10.767}, "sites": [["Cu", "4c", 0, 0.25, 0.1395], ["Al", "4c", 0, 0.25, 0.6297], ["Se", "4b", 0.25, 0.4978, 0], ["S", "4a", 0.2614, 0, 0.25]], "relaxed_in": "r²SCAN", "starting_structure": "a calculated one from the Materials Project"}, "values": {"infrared_active_lines": 17, "strongest_line_cm-1": 404, "its_intensity_km_per_mol": 327, "total_intensity_km_per_mol": 1184, "highest_polar_longitudinal_frequency_cm-1": 454, "lines": [{"frequency_cm-1": 67, "symmetry": "B3 (∥ a)", "relative_intensity": 0, "raman_active": true, "kinetic_energy": "Cu 68%, Se 18%"}, {"frequency_cm-1": 183, "symmetry": "B3 (∥ a)", "relative_intensity": 4, "raman_active": true, "kinetic_energy": "Se 65%, Cu 33%"}, {"frequency_cm-1": 187, "symmetry": "B1 (∥ c)", "relative_intensity": 5, "raman_active": true, "kinetic_energy": "Se 79%, Cu 20%"}, {"frequency_cm-1": 265, "symmetry": "B2 (∥ b)", "relative_intensity": 7, "raman_active": true, "kinetic_energy": "S 82%, Cu 16%", "motion": "stretches Cu–S"}, {"frequency_cm-1": 275, "symmetry": "B1 (∥ c)", "relative_intensity": 19, "raman_active": true, "kinetic_energy": "S 84%", "motion": "stretches Cu–S"}, {"frequency_cm-1": 355, "symmetry": "B3 (∥ a)", "relative_intensity": 42, "raman_active": true, "kinetic_energy": "Al 76%, Se 24%"}, {"frequency_cm-1": 371, "symmetry": "B2 (∥ b)", "relative_intensity": 27, "raman_active": true, "kinetic_energy": "Al 85%"}, {"frequency_cm-1": 404, "symmetry": "B1 (∥ c)", "relative_intensity": 100, "raman_active": true, "kinetic_energy": "S 54%, Al 43%", "motion": "stretches Al–S"}, {"frequency_cm-1": 415, "symmetry": "B3 (∥ a)", "relative_intensity": 66, "raman_active": true, "kinetic_energy": "Al 66%, S 34%", "motion": "stretches Al–S"}, {"frequency_cm-1": 418, "symmetry": "B2 (∥ b)", "relative_intensity": 85, "raman_active": true, "kinetic_energy": "Al 51%, S 49%", "motion": "stretches Al–S"}], "all_absorbing_lines_cm-1": [67, 78, 101, 117, 135, 175, 183, 187, 206, 265, 274, 275, 355, 371, 404, 415, 418], "their_relative_intensities": [0, 0, 0, 0, 2, 1, 4, 5, 0, 7, 4, 19, 42, 27, 100, 66, 85]}, "ground_state": {"method": "r²SCAN", "program": "dft", "energy_above_hull_meV_per_atom": 9, "magnetic_order": "none"}, "notes_on_the_results": {"notes": ["The second strongest line, at 418 cm⁻¹, is 85% as strong as the strongest, so a small error could make them change places.", "The Born charges, as means over directions and each element's atoms, are 0.73 for Cu, 2.62 for Al, −1.59 for Se and −1.76 for S."]}, "run_times": {"this_property": ["r²SCAN DFPT Γ-point phonons, permittivity and Born charges with their ground state (8 atoms, 96 k-points, 192-point k-mesh for the field's response in a reduced basis): 4.6 min on 16 vCPUs (AMD EPYC)."]}}